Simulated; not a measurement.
{"fragment": "OOH", "formula": "HO2", "covered_by": "PF3*, 3 in the cell, or 3.0 a nm²", "face": "Rh(111)", "about": "Part of a network of reactions for the thermal atomic layer deposition of Rh on itself. The slab was cut from the crystal at rev-vdW-DF2's lattice (a = 3.811 Å), and is 6.6 Å thick, with its lowest 50% of atoms held. In rev-vdW-DF2's tests of this slab with Cl, CO and an adatom, a finer k-mesh than the energies' moved an energy of adsorption by up to 0.01 eV (0.6%), a wider cell (where the site was the same) by 0.04 eV (2.1%), and more held layers by 0.06 eV (3.0%), where the percentages are of those energies' mean size. The clean slab has no moment in rev-vdW-DF2, but r²SCAN+rVV10 has a magnetic state that is 3 meV an atom lower, which isn't used.", "method": "Plane-wave PAW DFT in our DFT code. rev-vdW-DF2 made the structures and vibrations, from starts that learned potentials proposed, and r²SCAN+rVV10, optB88-vdW and RPBE are single points on those structures. optB88-vdW is close kin to rev-vdW-DF2, so their agreement shows little. RPBE has no dispersion, so it binds large fragments too weakly, to the slab and to each other. A star marks what is adsorbed. Energies are electronic, with no zero-point energy unless they say so. PET-MAD ran with D3 dispersion. The slab is Rh64, with its lowest 32 atoms held, in a cell of 1.01 nm² by 22.5 Å, with a dipole correction. Its k-mesh is 2×2 shifted for structures and 3×3 shifted for energies, which are extrapolated from a Gaussian smearing of 0.2 eV. Each energy had a search for lower electronic states. rev-vdW-DF2's also tested for a magnet, and the other methods have spin only where it found one. In a bond or a structure the slab's atoms are marked (s) and the layer's (l), and z is from the slab's highest atom under the layer alone. Atoms count as bonded within 1.22 times the sum of their covalent radii plus 0.1 Å, and hollows of different stacking aren't told apart. Wavenumbers are with the slab held still, so by the reduced mass the stretch of a bond to one of its atoms is too low, by up to about half where that atom is much the lighter. The layer is held still too, so the stretch of a heavy atom's bond to one of its light atoms can be several times too low. The layer's copies are spectators, and whatever the equation names is added to them. Every structure has that same count, which stay whole on the slab but are arranged anew, and its energy is taken against the layer alone, as its own search arranged it, which needn't be the lowest way. What is added can squeeze the spectators into the rest of a small cell, which can cost more than on a wide face at this coverage. Only a metal atom that is added, bare or in a complex, may bond to spectators, and not if one of its ligands is their like. Any other bond to one counts as another species, and so as another step. Whether such a layer would form, or last at a process's temperature, isn't tested here.", "the_layer_alone_in_rev-vdW-DF2": {"copies_by_their_bonds": {"P to 1 Rh": 3}}, "known_errors": ["Against 9 binding energies of H, O and small molecules on Ru, Rh and Ir, derived from measurements, the mean absolute error was 0.33 eV (29% of the mean size) in rev-vdW-DF2, 0.49 (43%) in r²SCAN+rVV10, 0.33 (29%) in optB88-vdW and 0.29 (25%) in RPBE. In rev-vdW-DF2, all of them were too strong. RPBE's error is mostly that of NH₃ and two alkanes, which it binds too weakly or not at all. In rev-vdW-DF2, 7 differences between them of over 0.2 eV (0.61 on average) were 25% off, and 100% had the right sign. So rev-vdW-DF2 missed our pass mark (0.2 eV and 25%, with differences under 50% off and 85% right in sign). Trends between faces are barely tested. No measured case had a halogen, a precursor or a large ligand, or was on Mo or a compound.", "That check is of clean faces. Among spectators only two values were checked, water's binding among O on Ru and CO's barrier to burning among O on Rh (with 0.44 of a layer, against the measured 0.5), and the mean absolute error was 0.18 eV (20% of the mean size) in rev-vdW-DF2, 0.33 (37%) in r²SCAN+rVV10, 0.18 (21%) in optB88-vdW and 0.27 (30%) in RPBE. These are too few for a pass.", "A lower arrangement may exist. A fragment that is no step's reactant has seldom had such a start.", "Of 161 random states and tops on covered faces, a search twice as long from another seed found one lower by over 0.1 eV for 29 (18%), by 1.12 eV at most, and only a higher one for 25. It found one for 1 of the 2 that had none.", "In 14 random cases with no spin in the narrower cells, VASP's r²SCAN+rVV10 gave the saddles' heights over their two ends within 0.008 eV of this program's on average (1.0% of their mean size), and 0.04 eV at worst."], "search": "The learned potential PET-MAD relaxed 72 starts, and then 32 changes to the lowest. One more had DFT's state on the clean face, held while the spectators settled. Some were set aside, as it broke up (27 starts); a spectator broke up (1 start); it bonded to a spectator (1 start). Another learned potential relaxed the lowest again. DFT relaxed 5 of the proposed structures.", "reaction": "2 H2O(g) → OOH* + 1.5 H2(g)", "its_energy_eV": {"covered": {"rev-vdW-DF2": 3.04, "r²SCAN+rVV10": 3.15, "optB88-vdW": 2.92, "RPBE": 3.76, "range": "0.84 eV, 26% of their mean size (0.23 eV without RPBE)", "signs": "agree"}, "clean": {"rev-vdW-DF2": 3.07, "r²SCAN+rVV10": 3.22, "optB88-vdW": 2.96, "RPBE": 3.69}}, "rise_from_the_clean_face_eV": {"rev-vdW-DF2": -0.03, "r²SCAN+rVV10": -0.08, "optB88-vdW": -0.04, "RPBE": 0.06, "range": "0.14 eV, of values near zero (0.05 eV without RPBE)", "signs": "differ, but only by RPBE's"}, "in_rev-vdW-DF2": {"bonded": "O to 3 Rh", "bonded_on_the_clean_face": "O to 3 Rh", "bonds_to_the_slab_Å": {"O1–Rh(s)": [2.06, 2.07, 2.15]}, "own_bonds_Å": {"O1–O2": 1.58, "O2–H3": 0.98}, "bader_charge_e": -0.54, "bader_charges_e": {"O1": -0.54, "O2": -0.57, "H3": 0.56}, "work_function_eV": {"the_layer_alone": 5.61, "with_it": 5.56}, "wavenumbers_cm-1": "59 83 188 256 278 346 355 1157 3584", "to_the_nearest_spectators_Å": ["H3–F(l) 2.26", "O2–F(l) 3.40", "O2–F(l) 3.95"], "structure_Å": "O1 0.00 0.00 1.24; O2 -0.02 0.29 2.80; H3 0.26 -0.60 3.10; Rh(s) 0.01 -1.64 -0.15; Rh(s) -1.35 0.74 -0.13; Rh(s) 1.37 0.73 -0.13; F(l) 0.77 -2.80 2.96; F(l) 3.29 -0.45 2.90; F(l) 0.76 4.16 2.92"}, "doubts": ["Some of these results are doubtful; see the notes after them."], "notes_on_the_results": {"doubts": ["In rev-vdW-DF2 4 of 5 starts of OOH* didn't stay as they were. The lowest of those became OH* + O*, 2.70 eV below the given state, which may be short-lived.", "OOH* on the clean face has no bond to the surface, but a Bader charge of -0.66 e in rev-vdW-DF2. The energy of such a transfer of charge depends on the cell's area, and these functionals tend to overstate it.", "In rev-vdW-DF2 3 of 4 starts of OOH* on the clean face didn't stay as they were. The lowest of those became OH* + O*, 2.87 eV below the given state, which may be short-lived."]}, "run_times": ["a search for a fragment's layers with the learned potential PET-MAD (96 atoms): 1,648 s on 16 vCPUs (AMD EPYC).", "anneals by molecular dynamics, and relaxations with a learned potential, and not DFT (76 atoms): 96 s on one shared H100.", "relaxations with a learned potential, and not DFT, 2 runs (76 to 79 atoms): 1 to 5 s each on one shared H100.", "rev-vdW-DF2 relaxation of a slab in our DFT code, 9 runs (76 to 79 atoms): 60 to 591 s each on 16 vCPUs (AMD EPYC, Intel Xeon).", "rev-vdW-DF2 single point on a slab in our DFT code, with a search for lower electronic states, 3 runs (76 to 79 atoms): 48 to 553 s each on 16 vCPUs (AMD EPYC, Intel Xeon).", "a search for a fragment's poses with the learned potential PET-MAD (67 atoms): 248 s on 16 vCPUs (AMD EPYC).", "a search for a fragment's poses among spectators with the learned potential PET-MAD (79 atoms): 815 s on 16 vCPUs (Intel Xeon).", "a search for spectators' places around a held fragment with the learned potential PET-MAD (79 atoms): 180 s on 16 vCPUs (Intel Xeon).", "r²SCAN+rVV10 single point on a slab in our DFT code, with a search for lower electronic states, 2 runs (76 to 79 atoms): 117 to 179 s each on 16 vCPUs (AMD EPYC).", "optB88-vdW single point on a slab in our DFT code, with a search for lower electronic states, 2 runs (76 to 79 atoms): 39 to 55 s each on 16 vCPUs (AMD EPYC).", "RPBE single point on a slab in our DFT code, with a search for lower electronic states, 2 runs (76 to 79 atoms): 44 s each on 16 vCPUs (AMD EPYC).", "rev-vdW-DF2 force constants of an adsorbate by finite differences in our DFT code (79 atoms): 213 s on 16 vCPUs (AMD EPYC)."]}